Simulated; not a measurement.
{"formula": "Cs3IrF7", "space_group": "P4/mbm", "property": "refractive index and optical absorption", "method": {"name": "r²SCAN by independent particles, moved to HSE06's gap, without excitons, local fields, phonons or spin–orbit coupling", "program": "dft", "known_error": "We have no test on magnets, and in our tests on 54 other crystals with direct gaps over 1.2 eV, it missed the refractive index measured below the gap by 3% on average."}, "notes": ["Spin–orbit coupling, which is left out, may change the gap and this spectrum.", "The onsets share the error of HSE06's gap. In our one test on a magnet of a 4d or 5d metal HSE06's gap was about 2 eV wider than the measured one, and in 44 magnetic insulators of 3d metals it missed by 0.7 eV on average.", "The remaining notes are on the crystal's structure and ground state.", "The magnetic orders were compared without spin–orbit coupling, which is strong on Ir, and can change which is lowest.", "r²SCAN can choose the wrong magnetic order, or give one to a crystal that really has none."], "caution": "Some of these results are doubtful; see the notes after them.", "values": {"refractive_index_at_long_wavelengths": 1.57, "electronic_permittivity": 2.46, "refractive_index_at_589_nm": 1.59, "refractive_index_at_589_nm_by_polarisation": {"across c": 1.58, "along c": 1.59}, "birefringence_at_long_wavelengths": 0.002, "birefringence_at_589_nm": 0.002, "abbe_number": null, "onset_of_direct_absorption_at_1_per_μm_eV": 5.29, "onset_above_band_gap_eV": 3.16, "onset_of_direct_absorption_at_10_per_μm_eV": 5.85, "direct_absorption_at_589_nm_per_μm": 0, "efficiency_of_an_ideal_solar_cell_0.5_μm_thick_by_direct_absorption_percent": 0.6}, "structure": {"cell": {"a": 8.437, "c": 6.347}, "sites": [["Cs", "2a", 0, 0, 0], ["Cs", "4h", 0.1875, 0.6875, 0.5], ["Ir", "2d", 0, 0.5, 0], ["F", "2b", 0, 0, 0.5], ["F", "4g", 0.1615, 0.6615, 0], ["F", "8k", 0.3849, 0.8849, 0.2193]], "relaxed_in": "r²SCAN", "starting_structure": "a calculated one from the Alexandria database"}, "ground_state": {"method": "r²SCAN", "program": "dft", "energy_above_hull_meV_per_atom": 1, "magnetic_order": "ferromagnetic", "kind_of_order_is_decided_in_this_method": false}, "notes_on_the_results": {"notes": ["Every transition is moved up by 1.61 eV, which makes the least direct gap 2.14 eV, as in HSE06. That is also its band gap.", "The transition across r²SCAN's least direct gap, at Z, is forbidden or nearly so: its Kane energy 2|p|²/m is under 0.01 eV. No transition at that point up to 3.0 eV higher has a mean Kane energy of 1 eV.", "Direct absorption that is under 1 per μm, but can still matter in a thick piece, begins at the least direct gap of 2.14 eV.", "The polarisations' onsets lie close together: their spread, from where one reaches 1 per μm to where all do, is 0.06 eV.", "Up to 9 eV, the mean ε₂, smoothed by 0.1 eV, has peaks of 1.6 at 6.0 eV and 0.17 at 6.9 eV.", "The mean index rises by 0.0097 from 656 to 486 nm, for an Abbe number of 60.3, which doesn't count, since the crystal absorbs at or near those wavelengths.", "Sunlight (AM1.5G) offers 11.8 mA/cm² above the band gap of 2.14 eV, of which a film 500 nm thick on a mirror, with no reflection at its front, absorbs 0.4. With only the radiative loss of a perfect absorber with that gap, a film's efficiency would be 0.6%. That is as uncertain as the absorption near the edge.", "The shift exceeds the gap that it corrects, so the strength of the absorption near the edge is uncertain. Where that absorption is strong, the index is uncertain too, even at long wavelengths. In a magnet one shift for all transitions is crude, and those within an ion's own shell, which colour many such crystals, are missing. If p, d or f levels of Ir form a band edge, spin–orbit coupling mixes them, which can brighten a weak or forbidden transition, though not one that parity forbids.", "The remaining notes are on the crystal's structure and ground state.", "The magnetic order is undecided, since the lowest states are too close to rank with confidence.", "Without a U, the gap in r²SCAN of a compound with moments on an open d shell can be several times too narrow.", "Spin–orbit coupling takes the ground state's largest spin moment from 0.51 to 0.34 μB."]}, "run_times": {"this_property": ["HSE06 single point (22 atoms, 16 k-points, spin-polarised): 23 s on 16 vCPUs (AMD EPYC).", "r²SCAN single point with independent-particle optics (22 atoms, 96 k-points, 48-point k-mesh for the optics, 191 bands, k·p interpolation between the k-points, spin-polarised): 81 s on 16 vCPUs (Intel Xeon).", "r²SCAN single point with independent-particle optics (22 atoms, 96 k-points, 1 k-point for the optics, 41 empty bands, spin-polarised): 39 s on 16 vCPUs (Intel Xeon).", "Together these used 38 vCPU-minutes."]}}